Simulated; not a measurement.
{"formula": "Ta6Nb", "space_group": "R-3", "property": "electric field gradients and quadrupole couplings", "method": {"name": "r²SCAN", "program": "dft", "known_error": "In our tests on 74 crystals, 83 quadrupole couplings of various elements lay typically 10% from the measured ones, and within 25% four times in five, though small ones can be far off."}, "notes": ["The gradients are for atoms at rest. Vzz is the tensor's principal value of largest size. A coupling is the size of eQVzz/h, for the isotope's tabulated quadrupole moment Q (Stone, IAEA, INDC(NDS)-0833, 2021).", "Spin–orbit coupling is left out, which can move the gradients at and beside Ta. In our tests it moved some heavy elements' by next to nothing, and Bi's in Bi₂Se₃ by over half."], "caution": "Some of these results are doubtful; see the notes after them.", "structure": {"cell": {"a": 12.365, "c": 2.863}, "sites": [["Ta", "18f", 0.0476, 0.2382, 0.6743], ["Nb", "3a", 0, 0, 0]], "relaxed_in": "r²SCAN", "starting_structure": "a calculated one from the Alexandria database"}, "values": {"sites": {"Ta": {"Vzz_1e21_V_per_m2": 2.46, "asymmetry": 0.43, "isotope": "181Ta", "quadrupole_coupling_size_MHz": 188, "highest_NQR_line_MHz": 39.6}, "Nb": {"Vzz_1e21_V_per_m2": 1.51, "asymmetry": 0.0, "Vzz_axis": "along c (towards a neighbouring Nb)", "isotope": "93Nb", "quadrupole_coupling_size_MHz": 11.7, "highest_NQR_line_MHz": 1.94}}}, "ground_state": {"method": "r²SCAN", "program": "dft", "energy_above_hull_meV_per_atom": 7, "magnetic_order": "none"}, "notes_on_the_results": {"notes": ["By Löwdin's projections, Nb's d orbitals hold 4.43 electrons, and dxy + dx²−y² − (dxz + dyz)/2 − dz² is +0.04, with z along the axis of Vzz. These counts move charge from anions to cations, so they compare only between sites with like neighbours, and to about 0.03 electron. A positive imbalance makes Vzz more positive, but uneven p orbitals, which aren't counted, often outweigh it.", "At Ta, a coarser mesh of k-points may change the gradient by up to a quarter, or by 0.04 × 10²¹ V/m² where it is small."]}, "run_times": {"this_property": ["r²SCAN single point with electric field gradients, 2 runs (7 atoms): 8 s (1,728 k-points) and 14 s (3,430 k-points) on 16 vCPUs (AMD EPYC).", "r²SCAN single point (7 atoms, 864 k-points): 21 s on 4 vCPUs (AMD EPYC).", "Together these used 7.3 vCPU-minutes."]}}